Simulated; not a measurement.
{"formula": "KSrPuF6", "space_group": "P-31c", "property": "core-level shift in X-ray photoemission", "of": {"line": "K 2p", "reference": "potassium, in space group 229"}, "method": {"name": "r²SCAN without spin–orbit coupling, with a core electron taken out of one atom in a supercell of 54 atoms, and the valence electrons relaxed (ΔSCF). Our own script subtracts the reference crystal's result", "program": "VASP 6.6.1, with our DFT code and pydefect 0.10.1 for a charged supercell's images", "known_error": "Our only tests on magnets were ten lines of Fe, Co, Ni, NiO, Co₃Sn₂S₂, CuBi₂O₄ and VN (to which r²SCAN gives moments), of which divalent Cu's lay 1.5 eV below the measured one, and the others from 0.7 below to 0.4 above, while in ionic oxides without moments most lines were about 1 eV too high."}, "notes": ["The hole leaves the supercell charged. The screening part includes a correction of +0.95 eV for its periodic images, with the electrons' permittivity of 2.0 to 2.2 that our DFT code gives in PBEsol+U.", "Counted from the valence band's top, as the known error's measurements of such crystals are too, a shift tells as much of that top as of the atom's charge. Counted from the Fermi level, as most spectra are, the line would lie higher by up to that top's real distance from the conduction band. The top is r²SCAN's, whose error differs between kinds of state, so a small shift between two crystals with unlike tops may be the functional's.", "The f states of Pu are treated as ordinary bands, without spin–orbit coupling or a correction for their correlation. If they lie at the valence band's top, the energy, which is counted from there, is less sure than usual.", "A positive shift is a higher binding energy than the reference's. The initial-state part is from the level's depth in the ground state, and the screening part is positive where the hole is screened less well than in the reference. Satellites, vibrations and surfaces are left out.", "The level's depth is from the crystal's own cell, and the screening part from two runs of the supercell with the same settings, with the hole and without. There the hole's atom is a species of its own, and the others may have softer PAW files.", "The reference was calculated at its measured structure.", "The remaining notes are on the crystal's structure and ground state.", "A partly filled 5f shell has several states in r²SCAN, and a calculation can end in one that is up to 0.1 eV per atom above the lowest, with another gap and another ranking of the magnetic orders.", "r²SCAN puts the filled 5f levels of plutonium too high and the empty ones too low, so the real gap may be much wider than r²SCAN's, as it was by 1.5 to 2 eV in our tests of three dioxides.", "With spin–orbit coupling a gap in r²SCAN is usually too narrow, so it needn't be nearer the real one than the gap without.", "r²SCAN can choose the wrong magnetic order, or give one to a crystal that really has none."], "caution": "The crystal's structure or ground state is in some doubt; see the notes after the results.", "structure": {"cell": {"a": 6.514, "c": 9.605}, "sites": [["K", "2b", 0, 0, 0], ["Sr", "2c", "1/3", "2/3", 0.25], ["Pu", "2d", "2/3", "1/3", 0.25], ["F", "12i", 0.0143, 0.3675, 0.6355]], "relaxed_in": "r²SCAN", "starting_structure": "a calculated one from the Alexandria database"}, "values": {"binding_energy_from_the_valence_band_top_eV": 294.52, "binding_energy_shift_eV": -0.08, "initial_state_part_eV": -2.28, "screening_part_eV": 2.21, "counted_from": "the valence band's top", "reference_counted_from": "the Fermi level"}, "ground_state": {"method": "r²SCAN", "program": "our DFT code", "energy_above_hull_meV_per_atom": 154, "magnetic_order": "ferromagnetic", "kind_of_order_is_decided_in_this_method": false}, "notes_on_the_results": {"notes": ["The spins were started in the crystal's ferromagnetic order. The reference, potassium, is calculated with no moments allowed, so any shift includes what the moments themselves do.", "The remaining notes are on the crystal's structure and ground state.", "The ground state's moments on plutonium are the spins alone, without the orbital moments that spin–orbit coupling brings. The real moments on plutonium, and their order, may be quite different, or they may vanish.", "The magnetic order is undecided, since the lowest states are too close to rank with confidence.", "A distortion to a lower symmetry strains the crystal by up to 0.5% and shifts atoms by up to 0.02 Å, which is averaged out in the structure that is given."]}, "run_times": {"this_property": ["Our DFT code, PBEsol+U DFPT permittivity and Born charges with their ground state (18 atoms, 63 k-points, spin-polarised): 3.4 min on 16 vCPUs (AMD EPYC).", "pydefect, image-charge correction: 2 s on 4 vCPUs (Intel Xeon).", "Its runs, timed or not, include those on its reference."]}}